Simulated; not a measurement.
{"formula": "Bi2O3", "space_group": "P6_3mc", "property": "band gap", "method": {"name": "HSE06, without phonons or spin–orbit coupling, but for the values that name the coupling", "program": "dft", "known_error": "In our tests on 56 compounds of Tl, Pb or Bi, HSE06 without spin–orbit coupling missed the measured gap by 0.5 eV on average, and was usually too wide."}, "notes": ["The change that spin–orbit coupling makes to the gap is from HSE06 made self-consistent with it.", "In our tests on 16 gaps under 4 eV, HSE06 with the coupling was 0.2 eV narrower than measured on average, and it can be 1 eV narrower in an ionic crystal.", "The remaining notes are on the crystal's structure and ground state.", "A real form can lie above another if it is made at high pressure or temperature. DFT can also misrank two forms, as r²SCAN puts rutile above anatase, and hcp Co above bcc."], "values": {"band_gap_eV": 2.45, "gap_type": "indirect", "valence_top_at": "M", "conduction_bottom_at": "Γ", "least_direct_gap_eV": 2.7, "least_direct_gap_at": "Γ", "band_gap_with_spin_orbit_eV": 2.3, "least_direct_gap_with_spin_orbit_eV": 2.53}, "measured": ["Measured on Bi2O3 (α): band gap 2.85 eV (indirect).", "Measured on Bi2O3 (β, tetragonal, P-421c): band gap 2.58 eV.", "Measured on Bi2O3 (phase not stated): band gap 2.8 eV (n-type electrode).", "Measured on Bi2O3 (P21/c): band gap 2.8 eV (approximate)."], "structure": {"cell": {"a": 7.693, "c": 5.951}, "sites": [["Bi", "2b", "1/3", "2/3", 0], ["Bi", "6c", 0.1747, 0.8253, 0.5039], ["O", "6c", 0.1266, 0.8734, 0.1126], ["O", "6c", 0.4608, 0.5392, 0.7832]], "relaxed_in": "r²SCAN", "starting_structure": "a calculated one from the Materials Project"}, "ground_state": {"method": "r²SCAN", "program": "dft", "energy_above_hull_meV_per_atom": 52, "band_gap_eV": 1.97, "band_gap_with_spin_orbit_eV": 1.82, "magnetic_order": "none"}, "notes_on_the_results": {"notes": ["The remaining notes are on the crystal's structure and ground state.", "The crystal lies 52 meV per atom above another structure of this formula, a measured one (COD 1526458) in space group P2_1/c."]}, "run_times": {"this_property": ["HSE06 single point with band energies, 2 runs (20 atoms): 42 s (36 k-points, bands at 1 k-point) and 51 s (3×3×3 k-mesh, bands at 3 k-points) on 16 vCPUs (AMD EPYC).", "HSE06+SOC single point with band energies (20 atoms, 3×3×3 k-mesh, bands at 3 k-points): 4.3 min on 32 vCPUs (Intel Xeon).", "Together these used 2.7 vCPU-hours."]}}